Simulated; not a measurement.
{"formula": "Li3Bi2NpSe6", "space_group": "C2/m", "property": "magnetic ground state among collinear orders", "method": {"name": "r²SCAN", "program": "dft", "known_error": "On compounds of Ce, Yb and the actinides in our tests, it told rightly whether a magnet has a net moment or is an antiferromagnet in 29 of 41, and gave moments to 30 of 43 that have no magnetic order."}, "notes": ["The moments are spins alone, and a site's is that within a sphere whose radius is about 0.4 of its atom's shortest bond.", "The values with spin–orbit coupling rest on a further run, with no atom moved and the spins started along c. All the others leave it out. A small change in an actinide's spin doesn't show that the coupling matters little.", "A partly filled 5f shell has several states in r²SCAN, and a calculation can end in one that is up to 0.1 eV per atom above the lowest, with another gap and another ranking of the magnetic orders.", "The moments on neptunium are the spins alone, without the orbital moment, which opposes the spin and is usually as large or larger. The real moments on neptunium, and their order, may be quite different, or they may vanish.", "r²SCAN puts the filled 5f levels of neptunium too high and the empty ones too low, so the real gap may be much wider than r²SCAN's.", "The ground state's band edges weren't searched for again with spin–orbit coupling, so its gap with that may be too wide. The ground state's two gaps alone don't show whether spin–orbit coupling has inverted the bands.", "With spin–orbit coupling a gap in r²SCAN is usually too narrow, unless the bands are inverted, so it needn't be nearer the real one than the gap without."], "caution": "Some of these results are doubtful; see the notes after them.", "structure": {"cell": {"a": 7.16, "b": 12.438, "c": 7.01, "beta": 109.56}, "sites": [["Li", "2a", 0, 0, 0], ["Li", "4g", 0, 0.3192, 0], ["Bi", "4h", 0, 0.1652, 0.5], ["Np", "2d", 0, 0.5, 0.5], ["Se", "4i", 0.2513, 0, 0.762], ["Se", "8j", 0.2477, 0.1666, 0.2391]], "relaxed_in": "r²SCAN", "starting_structure": "a calculated one from the Alexandria database"}, "values": {"magnetic_order": "antiferromagnetic", "kind_of_order_is_decided_in_this_method": false, "net_moment_μB_per_formula_unit": 0.0, "site_moments_μB": {"Np": [3.74, -3.74]}, "with_spin_orbit": {"sizes_of_spin_moments_μB": {"Np": 3.58}}, "without_it_on_the_same_k_points": {"sizes_of_spin_moments_μB": {"Np": 3.74}}, "list_of_orders_from_another_structure_or_filling": [{"order": "the ground state's order (spins opposed in none of the Np–Np pairs at 7.01 Å, all at 7.16 Å and half at 7.18 Å)", "energy_meV_per_magnetic_atom": -205}, {"order": "spins opposed in all of the Np–Np pairs at 7.01 Å, all at 7.16 Å and half at 7.18 Å", "energy_meV_per_magnetic_atom": -1.4}, {"order": "spins opposed in none of the Np–Np pairs at 7.01 Å, none at 7.16 Å and all at 7.18 Å", "energy_meV_per_magnetic_atom": -1.1}, {"order": "parallel spins", "energy_meV_per_magnetic_atom": 0}]}, "ground_state": {"method": "r²SCAN", "program": "dft", "energy_above_hull_meV_per_atom": 4}, "notes_on_the_results": {"notes": ["By their coarse meshes of k-points, the list's energies can be several meV off.", "The runs in the list of orders had another structure, spin state or filling of the orbitals than the ground state, so their energies don't measure the coupling of its spins.", "Spins are parallel out to 7.01 Å, and opposed in all of the Np–Np pairs at 7.16 Å and in half at 7.18 Å. The spins form alternating (110) layers, 5.9 Å apart. With its spins parallel, the net moment is 4.00 μB per formula unit, which counts the spin outside the spheres too.", "This is the lowest state found from six collinear starts. The list's distances and energies, per Np, are from rougher runs with fewer k-points, on the structure relaxed from parallel spins. With the full k-points, and relaxed only where that promised a gain, this state lies 205 meV per Np below parallel spins. Relaxing this order promised next to no gain, so its structure is the one to which the parallel start relaxed. The list leaves out further states, from +202 up.", "Its orders lie further apart than couplings of spins could put them, mostly by their fillings of the 5f orbitals, so the order is in doubt."]}}